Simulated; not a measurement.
{"formula": "Ag2HgGeTe2S2", "space_group": "C2", "property": "point defect", "of": {"defect": "Li on Hg's site"}, "method": {"name": "HSE06 supercell at one k-point, with the atoms held where r²SCAN+rVV10 left them after a search in PBEsol, and corrected for its size", "program": "VASP 6.6.1, with our DFT code for the band gap and the permittivities, and pydefect 0.10.1 for the correction", "known_error": "Only two deep acceptors' levels were checked, which were 0.06 and 0.13 eV deeper than measured."}, "notes": ["Only the nearest neighbours are listed, so longer bonds may be left out.", "A shallow level's depth isn't the hybrid's own, since the model takes its mass and permittivity from the study in r²SCAN.", "The remaining notes are on the crystal's structure and ground state.", "r²SCAN+rVV10 puts Cu's and Ag's filled d levels too high, so such a compound's gap is typically 0.6 to 1.1 eV too narrow, and can close.", "With spin–orbit coupling a gap in r²SCAN+rVV10 is usually too narrow, so it needn't be nearer the real one than the gap without."], "caution": "Some of these results are doubtful; see the notes after them.", "values": {"host_band_gap_eV": 0.86, "stable_charges": [0, -1], "transition_levels": [{"charges": "0/-1", "above_valence_band_eV": 0.04, "below_conduction_band_eV": 0.82, "kind": "shallow acceptor"}]}, "structure": {"cell": {"a": 13.286, "b": 5.929, "c": 5.912, "beta": 114.69}, "sites": [["Ag", "4c", 0.245, 0, 0.3191], ["Hg", "2a", 0, 0.4226, 0], ["Ge", "2b", 0, 0.9197, 0.5], ["Te", "4c", 0.139, 0.1829, 0.8427], ["S", "4c", 0.1063, 0.7268, 0.3582]], "relaxed_in": "r²SCAN+rVV10", "starting_structure": "a calculated one from the Open Quantum Materials Database"}, "ground_state": {"method": "r²SCAN+rVV10", "program": "our DFT code", "energy_above_hull_meV_per_atom": 47, "magnetic_order": "none"}, "notes_on_the_results": {"notes": ["Charges from +1 to −1 were calculated, in a supercell of 48 atoms whose images lie 11.2 Å apart. There, at one mean-value k-point, away from Γ, VASP relaxed ten defect structures with PBEsol, and then, with r²SCAN+rVV10, the best at each charge that the defect held. A relaxation stops, often at its first step in the second functional, once it is predicted to gain under 4 meV more in the first or 8 meV in the second, and that gain is counted. One that runs out of steps may have up to 50 meV left. The size correction (after Kumagai and Oba) uses a static permittivity of 12.4 to 16.5 by axis, from our DFT code's perturbation theory with r²SCAN. That functional gives this crystal a direct gap of only 0.45 eV, so the permittivity is a rough one, from a coarse k-mesh that avoids the points of high symmetry.", "VASP then ran HSE06 on two of the defect's structures and on the perfect cell, with the atoms held. Those are the states that were stable in r²SCAN or might become so, and the hybrid hasn't tested any other charge. The valence-band top is the perfect cell's highest level, moved by r²SCAN's step from its k-point to the true top, and the gap of 0.9 eV is HSE06's by our DFT code. These values leave out spin–orbit coupling, which narrows the ground state's gap by 0.11 eV.", "As the Fermi level rises through the gap, the defect's charge goes from 0 to −1. (0/−1) is shallow: no deeper state of its hole was found, and a hydrogen-like model with a calculated band mass of 0.68 free-electron masses binds it by roughly 0.043 eV. No positive state was found to be stable in the gap.", "Counting from the valence-band top, the study from r²SCAN+rVV10's energies, in the same gap, has (0/−1) shallow, about 0.043 eV from the valence-band top by a hydrogen-like model.", "At a charge of −1, it has 2 S at 2.47 Å and 2 Te at 2.81 Å, where Hg had 2 S at 2.69 Å and 2 Te at 2.78 Å, and lies 0.4 Å off the site.", "In HSE06 some of the charge is in a band at a charge of 0, so that state is left out.", "These further numbers aren't settled. A state at a charge of 0 isn't counted, since some of the charge is in a band. If it is counted, then by HSE06's own states, at 0 and −1, (0/−1) lies 0.15 eV above the valence-band top. The energy of so spread a hole depends on the cell. At its one k-point, the perfect crystal's highest filled level lies 0.15 eV below the valence-band top, and the hole gains up to 0.10 eV by exchange with itself."]}, "run_times": {"this_property": ["Our DFT code, r²SCAN single point, 2 runs (8 atoms): 6 s (48 k-points) and 11 s (200 k-points) on 4 vCPUs.", "Our DFT code, r²SCAN single point with band energies, 4 runs (8 atoms): from 11 s (120 k-points, bands at 10 k-points) to 35 s (120 k-points, bands at 179 k-points) on 4 vCPUs (Intel Xeon), summing to 83 s.", "Our DFT code, HSE06 single point with band energies (8 atoms, 75 k-points, bands at 3 k-points): 81 s on 16 vCPUs (AMD EPYC).", "Our DFT code, HSE06 single point (8 atoms, 75 k-points): 70 s on 16 vCPUs (AMD EPYC).", "Our DFT code, r²SCAN DFPT permittivity and Born charges with their ground state (8 atoms, 42 k-points): 4.3 min on 4 vCPUs (Intel Xeon 6975P-C).", "Our DFT code, r²SCAN DFPT Γ-point phonons with their ground state (8 atoms, 42 k-points): 33 min on 4 vCPUs (Intel Xeon 6975P-C).", "pydefect, finite-size charge corrections, 10 runs: 2 to 3 s each on 4 vCPUs (AMD EPYC), summing to 26 s.", "Its runs, timed or not, include those on the perfect crystal, and the semilocal search for the defect's structures."]}}